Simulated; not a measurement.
{"material": "amorphous Sb₄₈Ga₈Te₄₄", "nominal_atomic_percent": {"Ga": 8.0, "Sb": 48.0, "Te": 44.0}, "how_its_cells_were_made": "A learned potential (a NEP) cooled 6 melts of about 100 atoms (starting temperature 1200 K) at 0.7 K/ps, under 0.3 GPa, and another, PET-MAD, annealed them. VASP, in r²SCAN+rVV10 without spin, then relaxed each glass's atoms and volume at 0 K. The melts were cooled under a load, which was chosen to bring six trial glasses near their measured densities. So fast a quench leaves more disorder than a real glass has, and the composition may really crystallise or unmix.", "cell": "Number 6 of 6. One cell's values scatter about the glass's.", "atoms_in_the_cell": {"Ga": 8, "Sb": 48, "Te": 44}, "structure": {"method": "A learned potential's quench, last relaxed in r²SCAN+rVV10 by our DFT code.", "cubic_cell_side_angstrom": 15.146, "positions_angstrom": {"Ga": [[5.34, 11.06, 9.96], [14.89, 7.55, 10.73], [4.78, 12.19, 6.14], [11.72, 10.03, 11.45], [4.53, 7.16, 2.66], [0.07, 11.77, 12.12], [9.06, 4.44, 11.59], [0.63, 11.34, 6.02]], "Sb": [[4.35, 11.07, 13.53], [8.89, 2.15, 0.32], [12.58, 12.27, 7.98], [9.19, 13.26, 10.08], [1.95, 15.13, 12.82], [14.92, 2.57, 3.07], [11.15, 12.16, 5.47], [3.89, 11.68, 2.58], [11.41, 14.77, 8.89], [5.88, 9.23, 0.04], [3.82, 7.78, 8.27], [12.99, 10.54, 0.32], [2.53, 0.85, 6.47], [0.87, 7.66, 5.24], [6.63, 10.78, 2.33], [9.42, 12.83, 2.65], [11.08, 1.86, 2.19], [4.91, 7.4, 12.18], [12.88, 5.21, 6.99], [13.98, 2.5, 7.35], [7.38, 4.72, 4.99], [0.34, 8.85, 2.62], [0.44, 0.76, 10.46], [11.36, 11.78, 13.4], [7.44, 8.65, 11.53], [3.37, 9.36, 10.67], [11.21, 7.64, 12.48], [3.67, 13.23, 0.16], [12.25, 1.49, 5.24], [6.09, 14.78, 0.06], [1.04, 3.18, 5.66], [4.77, 4.82, 6.22], [7.99, 0.94, 11.56], [10.78, 4.01, 5.41], [14.8, 4.41, 13.71], [11.8, 1.73, 12.66], [2.06, 4.73, 10.65], [6.69, 12.01, 12.1], [9.96, 0.33, 6.51], [6.85, 3.73, 2.29], [14.94, 14.4, 14.75], [13.3, 13.63, 4.23], [7.36, 13.95, 7.83], [11.86, 9.52, 4.4], [8.3, 7.2, 3.74], [8.72, 2.76, 7.68], [3.27, 4.65, 0.49], [5.63, 14.66, 12.33]], "Te": [[14.39, 3.35, 10.94], [10.09, 10.65, 9.4], [6.64, 9.43, 8.27], [15.04, 13.61, 7.12], [4.31, 2.47, 1.9], [2.73, 1.83, 9.18], [2.83, 8.55, 1.19], [6.92, 3.33, 12.64], [4.71, 13.28, 8.58], [1.33, 6.75, 12.66], [10.79, 4.21, 13.62], [2.15, 12.87, 11.07], [12.68, 6.27, 10.53], [10.01, 7.94, 5.93], [8.54, 0.75, 2.98], [9.91, 15.09, 13.97], [0.58, 11.22, 14.57], [7.3, 11.27, 6.28], [8.84, 6.62, 10.2], [10.85, 4.71, 2.7], [10.17, 10.0, 2.02], [13.56, 1.86, 14.87], [4.94, 5.63, 9.95], [3.07, 5.51, 4.06], [13.93, 5.89, 4.49], [4.72, 13.9, 4.18], [5.89, 8.6, 4.38], [14.22, 10.08, 10.42], [8.54, 8.86, 14.13], [0.39, 11.63, 3.36], [1.22, 0.39, 2.12], [3.02, 10.24, 6.24], [1.03, 6.54, 8.58], [13.16, 7.88, 14.54], [0.63, 4.97, 1.6], [2.19, 3.09, 13.53], [14.14, 9.37, 6.69], [13.25, 13.56, 12.23], [11.91, 13.83, 1.7], [5.0, 2.04, 5.72], [6.34, 6.15, 0.99], [7.91, 12.59, 0.18], [6.58, 1.43, 9.08], [10.52, 3.11, 9.77]]}}, "density": {"method": "The volume that VASP's r²SCAN+rVV10 gave after the learned potential's quench.", "known_error": "It was about 4% under the measured density in 32 chalcogenide glasses and films.", "g_per_cm3": 5.74}, "thermal_conductivity": {"method": "Calculated by the harmonic theory of Allen and Feldman, in r²SCAN+rVV10 without spin, by our plane-wave PAW DFT code. That relaxed the cell's atoms again at its volume, to 0.003 eV/Å, and found its force constants by perturbation theory, at 420 eV and Γ. They were interpolated to 4×4×4 wavevectors, with the long-ranged forces of the Born charges. A mode's diffusivity sums its couplings to the others by the heat flux, and we gave that sum's delta function a Gaussian's standard deviation of 0.29 meV, which is four spacings of the lower half of the modes. The modes have Bose–Einstein statistics, and the structure is frozen at every temperature. Anharmonicity, the long free paths of sound waves, any electrons' heat and a film's interfaces are left out.", "known_error": "It usually reads low, and it failed its check on changes. For about 35 chalcogenide glasses and films at room temperature, it gave a median of about 0.75 of the measured value, and 0.6 to 1.15 for eight in ten. Most bulk selenides read about 0.7, as did Ge₂Sb₂Te₅, the best-measured film, while one laboratory's films and two Te-rich glasses mostly read high. It followed the changes among bulk Ge–Ga–Se glasses, but among like tellurides it did worse than assuming none. Other temperatures are unchecked, and many such glasses soften or crystallise below 600 K.", "at_300_k_w_per_m_k": 0.141, "along_x_y_and_z_at_300_k_w_per_m_k": [0.145, 0.152, 0.126], "by_temperature_w_per_m_k": {"100 K": 0.133, "150 K": 0.138, "200 K": 0.14, "250 K": 0.14, "300 K": 0.141, "400 K": 0.141, "500 K": 0.142, "600 K": 0.142}}, "dielectric_response": {"method": "Perturbation theory in r²SCAN+rVV10 by our DFT code, on one shifted k-point, with the ions' part from the harmonic modes at Γ. One soft mode can dominate that part in a cell.", "known_error": "These weren't checked against measurements, and defect levels in a quenched cell's gap can inflate them. In 99 chalcogenide cells the electronic constant was a median 6% above that of a method in VASP, and the static one 9%. In this cell, the program warned that the k-points may be too few for this response.", "electronic_dielectric_constant": 19.4, "static_dielectric_constant": 35.7, "mean_born_charges_e": {"Ga": 2.37, "Sb": 1.61, "Te": -2.18}}, "run_times": ["r²SCAN+rVV10 relaxation, perturbation theory with a field and Allen–Feldman sums in our DFT code (100 atoms): 4,333 s on 16 vCPUs (AMD EPYC)."]}